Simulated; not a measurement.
{"conductor": "PtAl (B20)", "space_group": "P2_13 (198)", "shape": "a free-standing (100) film with both faces ending in Al and Pt that, as cut, lies 0.92 Å above the next layer, of Al and Pt", "atoms_in_the_bare_cut's_repeat": "Al24Pt24", "nominal_thickness_nm_at_r²SCAN's_lattice": 2.93, "series": ["The (100) films of PtAl (B20) with both faces ending in Al and Pt that, as cut, lies 0.92 Å above the next layer, of Al and Pt", "Conductors' bare films of about 3 nm in thickness"], "about": "The ballistic conductance counts the channels that are open along the current, with the atoms at rest. It's the most that this perfect periodic structure could pass, with ideal contacts, and isn't a resistivity: a real line conducts far less once it's longer than a mean free path, and roughness can scatter its surface's states most.", "method": "Plane-wave PAW DFT in VASP, in r²SCAN, PBEsol, RPBE and PBEsol+SOC, at 450 eV, with the datasets Al and Pt, about 15 Å of vacuum and no dipole correction. The structure is r²SCAN's, and in PBEsol and RPBE it's scaled evenly to that method's own bulk volume, without being relaxed again. PBEsol+SOC adds spin–orbit coupling to PBEsol's converged potential, without further self-consistency. The self-consistent run, which gives the work function, has a Gaussian smearing of 0.06 eV, and k-points that span 60 Å or more. In its fixed potential we took the bands and their slopes at 144 k-points in r²SCAN. Our own script then continued each level linearly across its cell of that mesh, found the chemical potential at 300 K, and averaged the number of open channels over the electrons' energies. The bulk's values are calculated likewise, along the same direction. The nominal thickness is that of a layer that holds the conductor's atoms at the bulk's mean volume for an atom. The excess energy is at 0 K, over as much of the bulk crystal as its atoms make. 1 fΩ m² is 10⁻¹⁵ Ω m², and one quantum is 77.5 µS.", "structure_found_by": "It's a flat cut through the crystal. It keeps r²SCAN's bulk lattice along its plane, in the shortest repeat. PBEsol relaxed all its atoms, both as cut and from a shaken start with no symmetry. The shaken one ended no lower, to within 13 meV, so r²SCAN then relaxed the other. Longer repeats and other packings weren't searched, so it needn't be the lowest form, and a real film might reconstruct or break up. r²SCAN's relaxation has 0.1 eV of smearing, and k-points that span 40 Å or more. With those it also tried a start with parallel moments and one with mixed signs. No moment of 0.1 μB stayed that lowers the cell by 3 meV, so the final runs start with no spin.", "tests": "Our sums gave free electrons' exact conductance within 1% in one, two and three dimensions, but they can miscount at a node or a small gap, usually upwards, unless the mesh there is very fine. Several metals' bulk conductances are within about 1% of those that a second code, our DFT code, gave by another method, and CoSi's and CuAl2's within 3%. A finer mesh moved most tested bulks' by at most about 1%. In seven films, of Cu, Ru, Mo, NiAl, MoP, CoSi and NbAs, a cutoff of 600 eV, 5 Å more vacuum, denser k-points or a finer mesh for the bands moved r²SCAN's conductance by at most 1.1%, its excess energy by 0.4% and its work function by 0.03 eV (0.7%). ", "lab_check": "The conductance hasn't been checked against measurements. The work functions missed our check, on 24 clean faces of ten elements, in films of 1.5 nm or more, against Derry, Kern and Worth's recommended values (as arXiv:1902.07811 quotes them). On average r²SCAN's were 0.28 eV (5.9%) off, PBEsol's 0.20 eV (4.2%) and RPBE's 0.41 eV (8.7%), mostly too low, where our mark was 5%. Their changes between faces were 38 to 43% off, against a mark of 35%, though about 89% had the right sign.", "results": {"r²SCAN": {"ballistic_conductance_along": {"[010]": {"in_quanta_of_2e2_over_h_per_nm_of_width": 6.76, "per_area_of_the_cross_section_per_fOhm_m2": 0.179, "the_bulk's_per_fOhm_m2": 0.202, "over_the_bulk's": 0.885, "quanta_with_the_chemical_potential_shifted_by_eV": {"-0.2": 10.5, "-0.1": 7.69, "+0.1": 7.14, "+0.2": 7.75}, "conductivity_over_the_bulk's_if_all_states_had_one_lifetime": 0.832}, "[001]": {"in_quanta_of_2e2_over_h_per_nm_of_width": 6.4, "per_area_of_the_cross_section_per_fOhm_m2": 0.17, "the_bulk's_per_fOhm_m2": 0.202, "over_the_bulk's": 0.838, "quanta_with_the_chemical_potential_shifted_by_eV": {"-0.2": 9.86, "-0.1": 7.06, "+0.1": 6.46, "+0.2": 6.94}, "conductivity_over_the_bulk's_if_all_states_had_one_lifetime": 0.857}}, "density_of_states_at_the_chemical_potential_per_eV_and_atom_of_the_conductor": 0.119, "the_bulk's_density_of_states": 0.136, "work_function_eV": 4.52, "excess_energy_eV_per_atom": 0.095, "excess_energy_per_nominal_surface_J_m2": 1.53}, "PBEsol": {"lengths_scaled_by": 0.9981, "ballistic_conductance_along": {"[010]": {"in_quanta_of_2e2_over_h_per_nm_of_width": 6.88, "per_area_of_the_cross_section_per_fOhm_m2": 0.182, "the_bulk's_per_fOhm_m2": 0.209, "over_the_bulk's": 0.874, "quanta_with_the_chemical_potential_shifted_by_eV": {"-0.2": 11.1, "-0.1": 8.05, "+0.1": 7.32, "+0.2": 8.23}, "conductivity_over_the_bulk's_if_all_states_had_one_lifetime": 0.825}, "[001]": {"in_quanta_of_2e2_over_h_per_nm_of_width": 6.54, "per_area_of_the_cross_section_per_fOhm_m2": 0.173, "the_bulk's_per_fOhm_m2": 0.209, "over_the_bulk's": 0.83, "quanta_with_the_chemical_potential_shifted_by_eV": {"-0.2": 10.6, "-0.1": 7.43, "+0.1": 6.61, "+0.2": 7.21}, "conductivity_over_the_bulk's_if_all_states_had_one_lifetime": 0.85}}, "density_of_states_at_the_chemical_potential_per_eV_and_atom_of_the_conductor": 0.126, "the_bulk's_density_of_states": 0.149, "work_function_eV": 4.57, "excess_energy_eV_per_atom": 0.101, "excess_energy_per_nominal_surface_J_m2": 1.64}, "RPBE": {"lengths_scaled_by": 1.0133, "ballistic_conductance_along": {"[010]": {"in_quanta_of_2e2_over_h_per_nm_of_width": 7.08, "per_area_of_the_cross_section_per_fOhm_m2": 0.185, "the_bulk's_per_fOhm_m2": 0.232, "over_the_bulk's": 0.798, "quanta_with_the_chemical_potential_shifted_by_eV": {"-0.2": 12.1, "-0.1": 9.08, "+0.1": 7.36, "+0.2": 8.27}, "conductivity_over_the_bulk's_if_all_states_had_one_lifetime": 0.768}, "[001]": {"in_quanta_of_2e2_over_h_per_nm_of_width": 6.94, "per_area_of_the_cross_section_per_fOhm_m2": 0.181, "the_bulk's_per_fOhm_m2": 0.232, "over_the_bulk's": 0.782, "quanta_with_the_chemical_potential_shifted_by_eV": {"-0.2": 11.8, "-0.1": 8.63, "+0.1": 6.95, "+0.2": 7.45}, "conductivity_over_the_bulk's_if_all_states_had_one_lifetime": 0.82}}, "density_of_states_at_the_chemical_potential_per_eV_and_atom_of_the_conductor": 0.138, "the_bulk's_density_of_states": 0.185, "work_function_eV": 4.39, "excess_energy_eV_per_atom": 0.077, "excess_energy_per_nominal_surface_J_m2": 1.22}, "PBEsol+SOC": {"lengths_scaled_by": 0.9981, "ballistic_conductance_along": {"[010]": {"in_quanta_of_2e2_over_h_per_nm_of_width": 6.35, "per_area_of_the_cross_section_per_fOhm_m2": 0.168, "the_bulk's_per_fOhm_m2": 0.198, "over_the_bulk's": 0.852, "quanta_with_the_chemical_potential_shifted_by_eV": {"-0.2": 9.75, "-0.1": 7.42, "+0.1": 6.57, "+0.2": 7.59}, "conductivity_over_the_bulk's_if_all_states_had_one_lifetime": 0.815}, "[001]": {"in_quanta_of_2e2_over_h_per_nm_of_width": 6.04, "per_area_of_the_cross_section_per_fOhm_m2": 0.16, "the_bulk's_per_fOhm_m2": 0.198, "over_the_bulk's": 0.811, "quanta_with_the_chemical_potential_shifted_by_eV": {"-0.2": 9.61, "-0.1": 7.07, "+0.1": 6.01, "+0.2": 6.73}, "conductivity_over_the_bulk's_if_all_states_had_one_lifetime": 0.825}}, "density_of_states_at_the_chemical_potential_per_eV_and_atom_of_the_conductor": 0.136, "the_bulk's_density_of_states": 0.167}}, "agreement_on_the_conductance_per_area": {"[010]": {"range_across_methods_as_percent_of_their_mean": 9, "it_is": "below the bulk's in every method"}, "[001]": {"range_across_methods_as_percent_of_their_mean": 12, "it_is": "below the bulk's in every method"}}, "inside_the_film": {"about": "In r²SCAN. The shares of the conductance along [010] weigh each state by its projections on the atoms' spheres, which favour d orbitals.", "layers": 24, "spacings_of_the_top_layers_in_the_bulk_and_here_A": [[0.923, 0.731], [1.516, 1.616], [0.923, 0.859]], "percent_of_the_conductance_by_layer_from_the_top": [["AlPt", 7.5], ["AlPt", 7.8], ["AlPt", 4.6], ["AlPt", 5.1], ["AlPt", 3.9], ["AlPt", 3.6], ["AlPt", 3.2], ["AlPt", 3.1], ["AlPt", 2.8], ["AlPt", 2.9], ["AlPt", 2.9], ["AlPt", 2.6], ["AlPt", 2.6], ["AlPt", 2.9], ["AlPt", 2.9], ["AlPt", 2.8], ["AlPt", 3.1], ["AlPt", 3.2], ["AlPt", 3.6], ["AlPt", 3.9], ["AlPt", 5.1], ["AlPt", 4.6], ["AlPt", 7.8], ["AlPt", 7.5]], "surface_states": {"about": "States with over three quarters of their weight within 5 Å of the outermost atoms. We haven't tested which of them are topological.", "percent_of_the_conductance": 43, "percent_of_the_atoms_that_lie_there": 42}}, "structure_in_r²SCAN": {"repeat_A": [[4.8774, 0.0, 0.0], [0.0, 4.8774, 0.0]], "currents'_directions": {"[010]": [1.0, 0.0, 0.0], "[001]": [0.0, 1.0, 0.0]}, "atoms_A": [["Pt", 5.658, 5.64, 7.685], ["Al", 6.54, 8.013, 7.662], ["Al", 8.085, 5.667, 8.359], ["Pt", 4.094, 8.11, 8.45], ["Pt", 6.574, 4.118, 10.038], ["Al", 5.615, 6.58, 10.002], ["Al", 4.124, 4.117, 10.884], ["Pt", 8.064, 6.542, 10.874], ["Pt", 5.637, 5.644, 12.419], ["Al", 6.568, 8.071, 12.433], ["Al", 8.079, 5.634, 13.326], ["Pt", 4.124, 8.073, 13.317], ["Pt", 6.559, 4.123, 14.848], ["Al", 5.633, 6.56, 14.86], ["Al", 4.117, 4.116, 15.767], ["Pt", 8.072, 6.558, 15.763], ["Pt", 5.635, 5.631, 17.283], ["Al", 6.558, 8.073, 17.291], ["Al", 8.077, 5.636, 18.205], ["Pt", 4.121, 8.071, 18.203], ["Pt", 6.559, 4.122, 19.718], ["Al", 5.637, 6.557, 19.725], ["Al", 4.118, 4.117, 20.641], ["Pt", 8.073, 6.559, 20.643], ["Pt", 5.635, 5.634, 22.157], ["Al", 6.556, 8.076, 22.159], ["Al", 8.076, 5.636, 23.075], ["Pt", 4.12, 8.072, 23.082], ["Pt", 6.56, 4.122, 24.597], ["Al", 5.639, 6.558, 24.595], ["Al", 4.119, 4.121, 25.509], ["Pt", 8.073, 6.563, 25.517], ["Pt", 5.634, 5.635, 27.037], ["Al", 6.556, 8.077, 27.033], ["Al", 8.071, 5.634, 27.94], ["Pt", 4.12, 8.071, 27.952], ["Pt", 6.563, 4.121, 29.483], ["Al", 5.64, 6.559, 29.474], ["Al", 4.129, 4.122, 30.367], ["Pt", 8.076, 6.55, 30.381], ["Pt", 5.626, 5.651, 31.926], ["Al", 6.563, 8.077, 31.916], ["Al", 8.054, 5.614, 32.798], ["Pt", 4.136, 8.076, 32.762], ["Pt", 6.533, 4.084, 34.35], ["Al", 5.646, 6.527, 34.441], ["Al", 4.101, 4.181, 35.138], ["Pt", 8.097, 6.554, 35.115]]}, "run_times": ["r²SCAN relaxation of a bulk crystal, in VASP, 2 runs (8 atoms): 48 to 188 s each on 16 vCPUs (AMD EPYC).", "r²SCAN bands of a bulk crystal, in VASP (8 atoms): 1,477 s on 32 vCPUs (AMD EPYC).", "PBEsol relaxation of a bulk crystal, in VASP, 2 runs (8 atoms): 23 to 57 s each on 16 vCPUs (AMD EPYC, Intel Xeon).", "PBEsol bands of a bulk crystal, in VASP (8 atoms): 867 s on 32 vCPUs (Intel Xeon).", "RPBE relaxation of a bulk crystal, in VASP, 2 runs (8 atoms): 16 to 48 s each on 16 vCPUs (Intel Xeon).", "RPBE bands of a bulk crystal, in VASP (8 atoms): 452 s on 32 vCPUs (AMD EPYC).", "PBEsol bands with spin–orbit coupling of a bulk crystal, in VASP (8 atoms): 1,218 s on 32 vCPUs (Intel Xeon).", "PBEsol relaxation of a film, in VASP, 2 runs (48 atoms): 3,000 to 5,140 s each on 32 vCPUs (AMD EPYC, Intel Xeon).", "r²SCAN relaxation of a film, in VASP (48 atoms): 5,577 s on 32 vCPUs (AMD EPYC).", "r²SCAN single point of a film, in VASP, 2 runs (48 atoms): 4,829 to 7,057 s each on 32 vCPUs (AMD EPYC, Intel Xeon).", "r²SCAN bands of a film, in VASP (48 atoms): 7,904 s on 32 vCPUs (Intel Xeon).", "r²SCAN single point of a bulk crystal, in VASP (8 atoms): 227 s on 16 vCPUs (AMD EPYC).", "PBEsol bands of a film, in VASP (48 atoms): 7,466 s on 32 vCPUs (AMD EPYC).", "PBEsol single point of a bulk crystal, in VASP (8 atoms): 63 s on 16 vCPUs (Intel Xeon).", "RPBE bands of a film, in VASP (48 atoms): 3,599 s on 32 vCPUs (AMD EPYC).", "RPBE single point of a bulk crystal, in VASP (8 atoms): 135 s on 16 vCPUs (Intel Xeon).", "PBEsol bands with spin–orbit coupling of a film, in VASP (48 atoms): 19,161 s on 32 vCPUs (AMD EPYC)."]}